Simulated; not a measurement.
{"formula": "EuY2TaO7", "space_group": "Cmcm", "property": "magnetic ordering temperature, exchange couplings and magnons", "method": {"name": "r²SCAN+U (U = 5.4 eV on Eu) linear response, with a classical Monte Carlo", "program": "The DFT code and UppASD 6.0.2", "known_error": "Our tests had too few crystals with such spins to give its error."}, "notes": ["These values belong to the calculated collinear order, which may well not be the real one, and another order would have others.", "The spins are turned slightly, with all the electrons free to relax, and the energy is mapped on E = −Σ J e·e over pairs of unit vectors, so a positive J favours parallel spins.", "The response is on a k-mesh of 64 points, with 232 empty bands and a smearing of 0.05 eV.", "The Curie–Weiss temperature is much rougher than an ordering temperature, and can have the wrong sign where couplings compete.", "With the same couplings, quantum spins S would have mean-field and Curie–Weiss temperatures (S + 1)/S times as large as these classical ones.", "The model leaves out the spins' dipolar energy, which matters where they order at a few kelvin.", "With a U the couplings and magnons may still be too strong. Classical spins order too low, which can hide that in the temperature.", "The values leave out spin–orbit coupling.", "The remaining notes are on the crystal's structure and ground state.", "r²SCAN puts Eu's filled 4f levels too high, which narrows the gap of a compound of divalent Eu or closes it, and its volume can be 5% too small. It also binds trivalent Eu too weakly, by about 0.6 eV for each Eu atom beyond its usual error, in our test against measurement.", "Beside the open 4f shell of trivalent Ce, Eu or Yb, the gap in r²SCAN usually opens at the 4f levels, and was 4 to 8 times too narrow in our tests on five oxides.", "r²SCAN can choose the wrong magnetic order, or give one to a crystal that really has none."], "caution": "Some of these results are doubtful; see the notes after them.", "structure": {"cell": {"a": 7.462, "b": 10.497, "c": 7.512}, "sites": [["Eu", "4a", 0, 0, 0], ["Y", "8g", 0.2331, 0.2669, 0.25], ["Ta", "4b", 0, 0.5, 0], ["O", "4c", 0, 0.1392, 0.25], ["O", "4c", 0, 0.4352, 0.25], ["O", "4c", 0, 0.8672, 0.25], ["O", "16h", 0.1941, 0.3744, 0.5322]], "relaxed_in": "r²SCAN", "starting_structure": "a guess, made by putting other elements into another crystal's structure, and relaxing or resizing it with learned potentials"}, "values": {"curie_temperature_K": null}, "ground_state": {"method": "r²SCAN", "program": "dft", "energy_above_hull_meV_per_atom": 0, "magnetic_order": "ferromagnetic", "kind_of_order_is_decided_in_this_method": false}, "notes_on_the_results": {"notes": ["None of the figures below is given as a value, since its Eu has the moment of the trivalent ion, whose real orbital moment cancels its spin, so that the real crystal may lack the model's spins on Eu.", "In this calculation it is an insulator. Its spins are Eu 6.00 μB, with what they induce around them.", "The chief couplings in meV, each with the first atom's number of such neighbours: Eu–Eu +0.14 (2 at 3.76 Å), 0.00 (10 at 7.46 Å).", "All of one atom's couplings add up to: Eu +0.31 meV. The model fades them out between 7 and 14 Å, and each sum is of the faded ones, though the chief couplings are given whole.", "Cooled in UppASD, the model ends in a spiral with a period of about 21 Å, 0.01 meV per spin below this order. That gain is 6.7% of the cooled state's energy. In that state the Eu–Eu pairs at 6.44 Å that are parallel in this order have a mean cosine of +0.42, and the Eu–Eu pairs at 7.46 Å that are parallel in this order have a mean cosine of +0.21.", "In a classical Monte Carlo (UppASD) the cooled state orders at 0.49 K, against 1.3 K in mean field. That state isn't the collinear order that was calculated. Couplings from small turns may not hold so far from the calculated order, so they suggest only that turning some spins would lower it. The Curie–Weiss temperature is +1.2 K for these classical spins.", "In our tests this response put near neighbours' couplings up to about 4 meV too far in favour of the order that it started from. With couplings as weak as these, that can decide whether the order is stable, and raise its temperature and its magnons' energies and speeds.", "The remaining notes are on the crystal's structure and ground state.", "Its Eu has a moment of about 6 μB, which marks it as trivalent, or nearly so. The real trivalent ion has no moment in its ground state, since its orbital moment, which is left out here, cancels its spin. r²SCAN also puts its one empty majority-spin 4f level at or just above the Fermi level, which closes any real gap or makes it far too narrow.", "The magnetic order is undecided, since the lowest states are too close to rank with confidence.", "The gap depends on the order: in r²SCAN and on the same k-points, another state, with opposed spins and no net moment, has a gap that is 0.10 eV wider."]}, "run_times": {"this_property": ["r²SCAN+U single point (22 atoms, 60 k-points, spin-polarised, light settings): 38 s on 4 vCPUs (Intel Xeon).", "r²SCAN+U single point with exchange couplings (22 atoms, 64 k-points, spin-polarised): 4.2 min on 16 vCPUs (Intel Xeon).", "UppASD, classical Heisenberg Monte Carlo temperature scan with the model's ground state (2 spins and 82 couplings per cell, supercells of some thousands of spins): 34 s on 16 vCPUs (AMD EPYC).", "Together these used 78 vCPU-minutes."]}}